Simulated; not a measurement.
{"material": "amorphous SiO₂/largely crystalline HfO₂ with an oxide layer of 75% La and 25% Mg", "family": "dipole layers between amorphous silica and largely crystalline hafnia", "design": {"dopant": "La", "codopant": "Mg", "share": 25}, "added_cations_1e14_per_cm2": {"La": 5.44, "Mg": 1.81}, "method": "Learned potentials made this structure. NEP89 quenched the two films, and PET-MAD relaxed them, and then, with every mass set to 25 u, melted the middle of the stack at 5000 K, held it at 3200 K for 4.5 ps, cooled it to 1400 K in 9 ps and then to 100 K, and relaxed it. r²SCAN at 500 eV (PAW, Γ point, dipole correction) then relaxed it for up to 12 steps, towards 0.12 eV/Å. Atoms tagged 0 stayed where the potentials put them, and those tagged 2 moved as one body. The undoped stacks' and crystalline oxides' values were calculated beforehand in the DFT code, with the same PAW files. A threshold shift is the vacuum step of a blank, which is the same stack with a layer of HfO₂, less this stack's.", "check_against_measurements": "This method missed its check: for six elements, differences between mean shifts were 0.32 V off, where 0.25 was allowed and predicting no change gives 0.44. That supports a large change's direction, and not its size. The other quantities are unchecked.", "limits": "There is no silicon channel, gate metal or fixed charge, and the layer was put at the interface by hand. The potentials have no explicit long-range electrostatics. PET-MAD's energies favour large dipoles more than r²SCAN's do, so it probably exaggerates differences between layers. The slab's free faces can set its gap. The melt's height is fixed by an assumed volume for each oxide, which the added thickness mostly repeats.", "note": "This is one small glass. Its step scatters from glass to glass by 0.6 to 1.2 V, depending on the layer, so only the mean of many is a prediction. A state's shares are as the DFT code divides it among the atoms, and another division would give other shares.", "zero_of_the_shifts": "The blank only adds HfO₂ to HfO₂, which should shift nothing, yet its vacuum step lies 0.26 ± 0.05 V from that of the stack with no layer, for an unknown cause. So the zero of these shifts is unsure by about that much, and those from the blank were mostly more negative than the measured ones.", "threshold_shift_of_all_cells_V": {"mean": -0.544, "standard_error": 0.069, "cells": 126, "mean_from_the_stack_with_no_layer": -0.279}, "r2SCAN": {"vacuum_step_hafnia_less_silica_eV": -2.052, "slab_gap_eV": 3.337, "highest_filled_state_shares": {"Si": 0.04, "O": 0.94, "Hf": 0.0, "Mg": 0.01, "La": 0.01}, "lowest_empty_state_shares": {"Si": 0.0, "O": 0.4, "Hf": 0.59, "Mg": 0.0, "La": 0.0}, "threshold_shift_V": -0.09, "largest_force_left_eV_per_angstrom": 0.07, "dopants": {"La": {"effective_coordination_number": 5.52, "oxygen_bond_angstrom": 2.445, "share_of_its_oxygens_on_Si": 0.68, "share_of_its_oxygens_on_Hf": 0.36}, "Mg": {"effective_coordination_number": 3.81, "oxygen_bond_angstrom": 2.016, "share_of_its_oxygens_on_Si": 0.75, "share_of_its_oxygens_on_Hf": 0.25}}, "Si_O_Si_bridges": 39, "oxygens_on_one_Si": 18, "O_O_bonds": 0}, "structure_from_the_learned_potentials": {"cell_angstrom": [10.5, 10.5, 29.0], "elements": "Si Si O O O Si O Si Si O O Si O O Si O O O O O O Si O O Si Si Si Si O O O Si O O O O Si O Si O O O O O Si O O O Si O O Si O Si O O Si O O O Si O Si O O O O O Si O Si O Hf O Hf O O O O O O O O O Hf Hf Hf Hf O O O O O O O Hf Hf Hf O O O O O Hf Hf O O O O Hf O Hf O O O Hf O Hf Hf O Hf O O Hf O O O O Hf Hf Hf O Hf O O O O O Hf O Hf O O O O Mg O La La La La O La O O La O O O O O O Mg", "tags": "1101001110111000010010110100001001100010000000110111110001011111001110111111111111212121212221121122212222212222121221221212122121211121211112221111111111111111111", "positions_angstrom": [[1.369, 6.182, 14.245], [5.712, 7.532, 9.535], [6.332, 1.3, 5.207], [1.957, 10.21, 12.224], [5.314, 8.679, 8.414], [4.929, 1.329, 6.06], [4.18, 1.478, 12.07], [7.318, 2.888, 10.128], [8.912, 1.029, 13.933], [9.841, 3.925, 6.934], [3.564, 5.238, 12.35], [6.443, 8.29, 15.109], [1.255, 3.874, 11.507], [1.359, 10.039, 5.453], [8.41, 9.022, 7.401], [3.289, 8.158, 5.634], [5.456, 6.79, 6.43], [7.837, 1.395, 10.296], [3.045, 9.826, 7.646], [9.927, 9.384, 6.972], [4.506, 6.525, 10.008], [8.284, 3.799, 7.395], [2.943, 2.473, 9.985], [7.42, 0.524, 13.785], [10.483, 0.13, 6.099], [0.453, 0.074, 11.626], [7.74, 1.018, 5.981], [6.879, 6.454, 7.125], [4.402, 2.863, 6.141], [0.426, 1.409, 6.969], [0.653, 1.529, 11.042], [3.821, 6.833, 6.413], [3.861, 0.31, 5.37], [6.77, 4.152, 14.099], [9.007, 2.66, 13.583], [8.003, 7.577, 6.796], [0.567, 2.962, 7.36], [3.082, 6.84, 7.891], [1.368, 2.747, 10.338], [7.867, 2.301, 6.968], [8.279, 9.181, 8.993], [9.19, 0.723, 5.227], [6.716, 6.516, 8.744], [3.444, 5.372, 5.786], [4.472, 10.071, 8.42], [1.948, 3.514, 6.786], [7.479, 3.704, 11.525], [4.391, 0.217, 9.912], [2.856, 9.693, 6.016], [8.882, 5.255, 13.067], [5.614, 2.695, 10.039], [3.413, 5.796, 9.063], [5.882, 8.26, 10.943], [7.975, 3.892, 13.045], [8.104, 3.951, 8.987], [0.556, 2.949, 8.978], [3.469, 4.04, 6.736], [8.044, 8.245, 15.323], [7.447, 10.14, 6.763], [5.782, 6.831, 15.489], [3.068, 0.639, 13.019], [9.796, 0.203, 12.765], [2.098, 5.247, 11.671], [1.488, 4.576, 14.159], [3.98, 4.497, 8.241], [5.157, 0.792, 7.594], [2.188, 5.621, 10.071], [8.628, 8.328, 11.566], [4.336, 1.789, 10.448], [7.414, 4.981, 6.7], [9.379, 8.462, 10.114], [9.918, 7.002, 9.864], [9.257, 3.887, 18.241], [4.345, 2.798, 18.258], [7.562, 1.391, 19.658], [7.544, 2.742, 18.16], [2.274, 5.603, 19.345], [2.852, 6.795, 14.725], [9.608, 4.181, 16.366], [2.514, 0.279, 19.785], [7.595, 5.236, 17.97], [2.344, 10.219, 16.449], [2.442, 9.656, 23.785], [5.88, 8.009, 20.03], [2.44, 2.972, 22.259], [5.956, 4.108, 18.536], [5.94, 8.221, 22.265], [7.743, 6.697, 19.549], [4.19, 6.818, 21.779], [5.982, 2.751, 20.152], [9.442, 9.652, 23.79], [7.69, 9.34, 21.972], [2.44, 1.596, 23.732], [9.395, 7.93, 20.149], [4.389, 0.075, 17.988], [4.192, 0.307, 23.356], [0.648, 6.93, 19.642], [2.683, 3.95, 18.222], [2.441, 6.846, 23.734], [0.69, 9.339, 21.969], [0.693, 6.819, 21.778], [0.855, 7.994, 17.967], [0.69, 4.09, 21.966], [5.94, 2.973, 22.259], [7.692, 0.305, 23.358], [2.438, 4.404, 23.786], [7.689, 6.82, 21.778], [2.456, 8.029, 20.132], [4.189, 1.568, 21.775], [7.691, 5.556, 23.358], [0.693, 1.568, 21.773], [9.441, 2.972, 22.259], [9.422, 2.419, 20.001], [5.942, 4.401, 23.788], [7.788, 10.468, 18.279], [4.19, 5.556, 23.36], [7.692, 1.568, 21.775], [6.059, 9.306, 18.398], [0.691, 5.555, 23.357], [9.441, 6.843, 23.732], [2.314, 9.425, 18.263], [4.191, 4.09, 21.971], [5.915, 5.511, 19.927], [9.441, 8.222, 22.263], [5.919, 0.19, 19.97], [4.194, 9.342, 21.968], [9.441, 1.592, 23.728], [0.756, 3.017, 18.161], [2.442, 8.222, 22.262], [4.244, 1.343, 19.669], [0.692, 0.307, 23.355], [4.368, 5.359, 17.873], [4.131, 6.703, 19.59], [4.813, 1.976, 15.532], [5.94, 9.65, 23.793], [6.059, 8.504, 13.555], [9.441, 4.402, 23.786], [2.517, 2.784, 20.084], [4.194, 0.213, 15.829], [2.467, 1.786, 13.968], [0.841, 1.56, 19.641], [5.942, 1.59, 23.726], [7.691, 4.09, 21.969], [5.938, 6.841, 23.734], [2.659, 3.821, 16.295], [4.045, 6.761, 16.387], [1.237, 6.447, 12.48], [4.135, 3.693, 14.33], [0.727, 2.785, 15.348], [4.212, 7.628, 12.676], [9.464, 9.393, 16.898], [0.065, 9.577, 10.427], [7.163, 10.11, 11.723], [9.676, 0.791, 15.346], [0.075, 6.797, 14.941], [8.343, 5.871, 15.326], [9.674, 5.492, 19.388], [7.539, 7.913, 18.024], [0.392, 0.084, 18.443], [5.773, 9.388, 16.166], [3.886, 10.023, 13.875], [4.017, 7.997, 18.001], [9.64, 6.499, 11.768]]}, "structure_after_r2SCAN": {"cell_angstrom": [10.5, 10.5, 29.0], "elements": "Si Si O O O Si O Si Si O O Si O O Si O O O O O O Si O O Si Si Si Si O O O Si O O O O Si O Si O O O O O Si O O O Si O O Si O Si O O Si O O O Si O Si O O O O O Si O Si O Hf O Hf O O O O O O O O O Hf Hf Hf Hf O O O O O O O Hf Hf Hf O O O O O Hf Hf O O O O Hf O Hf O O O Hf O Hf Hf O Hf O O Hf O O O O Hf Hf Hf O Hf O O O O O Hf O Hf O O O O Mg O La La La La O La O O La O O O O O O Mg", "tags": "1101001110111000010010110100001001100010000000110111110001011111001110111111111111212121212221121122212222212222121221221212122121211121211112221111111111111111111", "positions_angstrom": [[1.517, 6.265, 14.163], [5.727, 7.538, 9.516], [6.332, 1.3, 5.207], [2.033, 10.203, 12.138], [5.314, 8.679, 8.414], [4.929, 1.329, 6.06], [4.229, 1.536, 12.016], [7.343, 2.889, 10.096], [9.032, 1.081, 13.827], [9.841, 3.925, 6.934], [3.682, 5.208, 12.272], [6.648, 8.37, 14.935], [1.332, 3.867, 11.502], [1.359, 10.039, 5.453], [8.41, 9.022, 7.401], [3.289, 8.158, 5.634], [5.456, 6.79, 6.43], [7.885, 1.408, 10.234], [3.045, 9.826, 7.646], [9.927, 9.384, 6.972], [4.507, 6.559, 9.998], [8.284, 3.799, 7.395], [2.973, 2.472, 9.918], [7.523, 0.64, 13.685], [10.483, 0.13, 6.099], [0.525, 0.067, 11.548], [7.74, 1.018, 5.981], [6.879, 6.454, 7.125], [4.402, 2.863, 6.141], [0.426, 1.409, 6.969], [0.711, 1.548, 11.041], [3.821, 6.833, 6.413], [3.861, 0.31, 5.37], [6.971, 4.202, 14.065], [9.187, 2.7, 13.463], [8.003, 7.577, 6.796], [0.567, 2.962, 7.36], [3.082, 6.84, 7.891], [1.41, 2.758, 10.31], [7.867, 2.301, 6.968], [8.279, 9.181, 8.993], [9.19, 0.723, 5.227], [6.716, 6.516, 8.744], [3.444, 5.372, 5.786], [4.472, 10.071, 8.42], [1.948, 3.514, 6.786], [7.494, 3.686, 11.507], [4.401, 0.215, 9.91], [2.856, 9.693, 6.016], [9.036, 5.272, 12.927], [5.647, 2.7, 9.996], [3.425, 5.801, 9.055], [5.966, 8.263, 10.906], [8.131, 3.913, 12.963], [8.104, 3.951, 8.987], [0.556, 2.949, 8.978], [3.469, 4.04, 6.736], [8.248, 8.324, 15.125], [7.447, 10.14, 6.763], [5.983, 6.909, 15.296], [3.149, 0.618, 12.924], [9.87, 0.172, 12.691], [2.186, 5.235, 11.663], [1.614, 4.66, 14.044], [3.98, 4.497, 8.241], [5.157, 0.792, 7.594], [2.21, 5.598, 10.059], [8.76, 8.277, 11.497], [4.368, 1.801, 10.388], [7.414, 4.981, 6.7], [9.46, 8.458, 10.029], [10.033, 7.025, 9.719], [9.512, 3.956, 18.053], [4.61, 2.864, 18.056], [7.829, 1.464, 19.435], [7.8, 2.813, 17.952], [2.532, 5.682, 19.119], [3.005, 6.863, 14.617], [9.834, 4.274, 16.196], [2.767, 0.368, 19.599], [7.855, 5.307, 17.791], [2.539, 10.268, 16.287], [2.708, 9.728, 23.57], [6.14, 8.091, 19.817], [2.705, 3.044, 22.044], [6.215, 4.182, 18.352], [6.205, 8.292, 22.05], [8.01, 6.775, 19.34], [4.456, 6.889, 21.564], [6.248, 2.826, 19.949], [9.707, 9.724, 23.575], [7.955, 9.411, 21.757], [2.705, 1.667, 23.517], [9.659, 8.004, 19.947], [4.616, 0.12, 17.813], [4.458, 0.378, 23.142], [0.912, 6.986, 19.435], [2.952, 4.017, 18.001], [2.706, 6.918, 23.52], [0.956, 9.411, 21.754], [0.959, 6.89, 21.563], [1.105, 8.05, 17.775], [0.956, 4.161, 21.752], [6.206, 3.044, 22.044], [7.957, 0.377, 23.143], [2.704, 4.476, 23.571], [7.954, 6.891, 21.564], [2.718, 8.105, 19.933], [4.455, 1.64, 21.56], [7.956, 5.627, 23.143], [0.958, 1.639, 21.559], [9.706, 3.043, 22.044], [9.682, 2.504, 19.803], [6.207, 4.472, 23.574], [8.057, 10.531, 18.078], [4.456, 5.628, 23.145], [7.957, 1.639, 21.56], [6.336, 9.392, 18.196], [0.957, 5.627, 23.142], [9.706, 6.914, 23.517], [2.55, 9.494, 18.094], [4.456, 4.162, 21.756], [6.175, 5.587, 19.738], [9.706, 8.293, 22.048], [6.186, 0.277, 19.76], [4.459, 9.414, 21.753], [9.706, 1.663, 23.513], [1.014, 3.074, 17.938], [2.707, 8.294, 22.047], [4.503, 1.413, 19.456], [0.957, 0.378, 23.14], [4.635, 5.42, 17.686], [4.389, 6.781, 19.372], [5.037, 1.965, 15.372], [6.205, 9.722, 23.578], [6.213, 8.623, 13.416], [9.707, 4.474, 23.572], [2.777, 2.864, 19.873], [4.396, 0.225, 15.658], [2.6, 1.74, 13.927], [1.097, 1.633, 19.431], [6.207, 1.662, 23.512], [7.957, 4.162, 21.754], [6.203, 6.913, 23.519], [2.938, 3.896, 16.088], [4.254, 6.793, 16.198], [1.377, 6.509, 12.413], [4.375, 3.648, 14.121], [0.911, 2.834, 15.202], [4.358, 7.639, 12.606], [9.755, 9.407, 16.674], [0.114, 9.612, 10.328], [7.32, 10.103, 11.645], [9.824, 0.85, 15.228], [0.246, 6.907, 14.882], [8.512, 5.933, 15.188], [9.94, 5.57, 19.175], [7.804, 7.974, 17.815], [0.632, 0.134, 18.284], [6.007, 9.453, 16.012], [4.009, 10.005, 13.733], [4.242, 8.048, 17.789], [9.798, 6.504, 11.626]]}, "run_times": ["melt and quench of 2 cells with the learned potential PET-MAD, 64 runs (163 atoms): 2,056 to 5,463 s each on 4 vCPUs (AMD EPYC, Intel Xeon).", "r²SCAN relaxation, 126 runs (163 atoms): 130 to 1,142 s each on 16 vCPUs (AMD EPYC, Intel Xeon).", "HSE06 single point, 4 runs (163 atoms): 418 to 1,018 s each on 16 vCPUs (AMD EPYC, Intel Xeon)."]}